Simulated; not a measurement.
{"material": "amorphous SiO₂/largely crystalline HfO₂ with an oxide layer of 75% In and 25% Ca", "family": "dipole layers between amorphous silica and largely crystalline hafnia", "design": {"dopant": "Ca", "codopant": "In", "share": 75}, "added_cations_1e14_per_cm2": {"Ca": 1.81, "In": 5.44}, "method": "Learned potentials made this structure. NEP89 quenched the two films, and PET-MAD relaxed them, and then, with every mass set to 25 u, melted the middle of the stack at 5000 K, held it at 3200 K for 4.5 ps, cooled it to 1400 K in 9 ps and then to 100 K, and relaxed it. r²SCAN at 500 eV (PAW, Γ point, dipole correction) then relaxed it for up to 12 steps, towards 0.12 eV/Å. Atoms tagged 0 stayed where the potentials put them, and those tagged 2 moved as one body. The undoped stacks' and crystalline oxides' values were calculated beforehand in the DFT code, with the same PAW files. A threshold shift is the vacuum step of a blank, which is the same stack with a layer of HfO₂, less this stack's.", "check_against_measurements": "This method missed its check: for six elements, differences between mean shifts were 0.32 V off, where 0.25 was allowed and predicting no change gives 0.44. That supports a large change's direction, and not its size. The other quantities are unchecked. No measured shift was compared for Ca. No measured shift was compared for In.", "limits": "There is no silicon channel, gate metal or fixed charge, and the layer was put at the interface by hand. The potentials have no explicit long-range electrostatics. PET-MAD's energies favour large dipoles more than r²SCAN's do, so it probably exaggerates differences between layers. The slab's free faces can set its gap. The melt's height is fixed by an assumed volume for each oxide, which the added thickness mostly repeats.", "note": "This is one small glass. Its step scatters from glass to glass by 0.6 to 1.2 V, depending on the layer, so only the mean of many is a prediction. A state's shares are as the DFT code divides it among the atoms, and another division would give other shares.", "zero_of_the_shifts": "The blank only adds HfO₂ to HfO₂, which should shift nothing, yet its vacuum step lies 0.26 ± 0.05 V from that of the stack with no layer, for an unknown cause. So the zero of these shifts is unsure by about that much, and those from the blank were mostly more negative than the measured ones.", "threshold_shift_of_all_cells_V": {"mean": -0.485, "standard_error": 0.079, "cells": 127, "mean_from_the_stack_with_no_layer": -0.219}, "r2SCAN": {"vacuum_step_hafnia_less_silica_eV": -1.551, "slab_gap_eV": 3.228, "highest_filled_state_shares": {"O": 0.95, "Si": 0.02, "Hf": 0.01, "In": 0.02, "Ca": 0.0}, "lowest_empty_state_shares": {"O": 0.5, "Si": 0.0, "Hf": 0.2, "In": 0.29, "Ca": 0.01}, "threshold_shift_V": 0.817, "largest_force_left_eV_per_angstrom": 0.136, "dopants": {"Ca": {"effective_coordination_number": 5.56, "oxygen_bond_angstrom": 2.37, "share_of_its_oxygens_on_Si": 0.17, "share_of_its_oxygens_on_Hf": 0.92}, "In": {"effective_coordination_number": 4.75, "oxygen_bond_angstrom": 2.122, "share_of_its_oxygens_on_Si": 0.38, "share_of_its_oxygens_on_Hf": 0.67}}, "Si_O_Si_bridges": 43, "oxygens_on_one_Si": 10, "O_O_bonds": 0}, "structure_from_the_learned_potentials": {"cell_angstrom": [10.5, 10.5, 29.0], "elements": "O O Si O O O O O O O Si O O O Si Si O O Si Si O O Si Si O O Si O Si Si O Si Si Si Si Si O Si Si O Si O Si O O O O O Si O O O O O O Si O O O O O O O Si O O Si O O O O O O Hf Hf Hf O O O Hf O O O O O Hf O O O Hf Hf Hf O O O Hf O O O O O Hf O O O O O O O Hf O O O O Hf O Hf O O Hf Hf O O O Hf O O O O O Hf O Hf Hf Hf Hf O Hf O O O Hf O Hf O In Ca O O O O O In Ca In In O O In O In O O", "tags": "1010001011010010111101101000001110001111111110101111000010000010000101112211222121112211111212222121121221212212111112122111222222211112111222211111111111111111111", "positions_angstrom": [[8.734, 8.881, 10.149], [10.096, 2.97, 6.192], [3.792, 8.468, 13.233], [10.276, 7.886, 8.316], [8.275, 9.634, 7.672], [0.673, 5.413, 7.434], [8.015, 4.676, 10.534], [6.567, 9.819, 5.527], [1.293, 6.626, 9.898], [2.728, 8.492, 14.487], [7.968, 6.648, 6.541], [4.16, 4.515, 13.564], [10.433, 0.871, 7.737], [6.603, 4.826, 8.533], [4.182, 5.492, 12.251], [10.237, 1.318, 6.182], [7.412, 2.917, 12.964], [2.659, 8.705, 17.261], [0.211, 0.618, 13.229], [1.687, 5.216, 10.502], [8.426, 7.992, 5.685], [3.467, 2.713, 11.143], [9.0, 3.089, 12.814], [3.906, 7.888, 8.091], [2.604, 5.319, 11.81], [9.047, 0.356, 5.558], [1.273, 0.52, 8.568], [5.052, 3.951, 6.712], [8.095, 9.594, 6.059], [8.754, 8.41, 8.624], [6.081, 2.785, 10.547], [3.326, 9.747, 10.47], [2.982, 2.856, 9.574], [2.573, 0.771, 6.028], [4.541, 2.48, 7.162], [5.128, 10.182, 6.192], [3.108, 9.207, 11.973], [4.905, 1.884, 11.283], [9.128, 9.02, 11.747], [1.666, 1.323, 13.091], [6.451, 4.367, 10.162], [4.324, 7.016, 12.72], [6.373, 2.211, 13.946], [2.566, 4.4, 9.396], [3.478, 2.941, 15.605], [2.347, 10.496, 7.464], [9.713, 1.888, 13.68], [4.578, 6.407, 7.942], [9.415, 3.877, 10.212], [0.274, 4.538, 10.787], [5.321, 5.184, 11.08], [9.316, 2.638, 11.252], [7.896, 7.128, 8.11], [5.435, 1.147, 6.874], [3.135, 2.264, 6.366], [9.962, 4.317, 7.154], [10.202, 10.275, 11.938], [4.354, 2.448, 8.769], [2.32, 7.533, 7.852], [6.473, 6.124, 6.184], [8.878, 5.3, 6.431], [1.109, 0.936, 5.347], [4.008, 8.581, 9.558], [0.96, 6.769, 8.328], [9.624, 3.639, 8.601], [4.681, 8.892, 7.078], [5.628, 5.337, 7.335], [1.702, 2.01, 9.121], [3.78, 10.468, 5.268], [9.735, 7.636, 12.3], [5.14, 1.8, 12.902], [1.824, 10.116, 9.846], [5.774, 5.542, 21.721], [7.028, 2.04, 23.302], [8.761, 1.954, 19.118], [5.345, 1.992, 19.521], [8.497, 5.544, 21.908], [5.774, 2.04, 21.72], [5.736, 0.291, 23.677], [6.753, 7.298, 17.026], [5.735, 7.297, 23.677], [3.27, 2.018, 18.825], [4.723, 0.184, 16.254], [0.505, 7.067, 15.25], [0.482, 3.792, 23.669], [9.613, 7.292, 22.195], [1.758, 0.583, 16.307], [9.775, 7.25, 20.098], [4.761, 3.973, 20.068], [3.413, 1.492, 16.852], [1.081, 9.1, 15.915], [7.03, 9.039, 23.302], [7.152, 3.257, 19.513], [3.249, 2.043, 21.917], [5.777, 9.037, 21.719], [9.611, 3.792, 22.194], [0.482, 0.292, 23.67], [1.766, 7.473, 19.429], [8.498, 9.041, 21.909], [7.939, 7.214, 15.232], [6.994, 0.57, 19.036], [4.361, 7.295, 22.207], [3.072, 5.452, 16.806], [8.178, 7.29, 23.725], [2.923, 3.792, 23.729], [4.398, 7.346, 20.143], [5.735, 3.794, 23.678], [0.204, 2.11, 18.365], [8.176, 3.792, 23.721], [1.773, 9.041, 23.302], [9.57, 3.842, 20.08], [0.481, 7.292, 23.67], [7.213, 7.13, 19.12], [0.044, 5.3, 17.645], [6.49, 5.148, 19.663], [10.398, 9.065, 17.517], [1.521, 2.069, 19.749], [0.524, 5.536, 21.713], [5.303, 6.828, 15.762], [1.775, 5.54, 23.301], [7.03, 5.542, 23.302], [1.766, 4.114, 19.746], [4.581, 0.063, 20.06], [5.422, 2.19, 17.581], [9.612, 0.293, 22.196], [3.246, 9.045, 21.916], [2.922, 0.293, 23.732], [3.247, 5.544, 21.915], [0.521, 2.04, 21.715], [8.178, 0.291, 23.724], [4.362, 0.293, 22.208], [1.837, 10.296, 19.59], [1.245, 5.434, 16.126], [0.218, 9.004, 19.453], [3.295, 8.833, 19.201], [4.363, 3.794, 22.205], [5.175, 8.515, 18.017], [6.688, 0.874, 16.692], [7.761, 9.42, 12.486], [0.523, 9.037, 21.714], [8.494, 2.041, 21.908], [1.775, 2.042, 23.301], [2.921, 7.292, 23.73], [0.214, 5.438, 19.592], [1.041, 3.846, 15.026], [9.396, 6.495, 13.919], [10.402, 1.933, 16.007], [6.124, 3.151, 15.225], [9.414, 4.545, 13.321], [0.028, 10.162, 14.55], [9.604, 0.277, 20.063], [4.469, 0.447, 10.622], [4.815, 4.69, 15.796], [3.382, 5.55, 19.051], [2.571, 3.036, 13.729], [6.384, 9.082, 19.676], [5.896, 5.348, 17.806], [6.981, 0.852, 14.656], [4.29, 8.673, 15.974], [5.099, 9.126, 13.952], [7.164, 9.122, 14.342], [8.42, 1.813, 17.163], [7.095, 9.332, 16.492]]}, "structure_after_r2SCAN": {"cell_angstrom": [10.5, 10.5, 29.0], "elements": "O O Si O O O O O O O Si O O O Si Si O O Si Si O O Si Si O O Si O Si Si O Si Si Si Si Si O Si Si O Si O Si O O O O O Si O O O O O O Si O O O O O O O Si O O Si O O O O O O Hf Hf Hf O O O Hf O O O O O Hf O O O Hf Hf Hf O O O Hf O O O O O Hf O O O O O O O Hf O O O O Hf O Hf O O Hf Hf O O O Hf O O O O O Hf O Hf Hf Hf Hf O Hf O O O Hf O Hf O In Ca O O O O O In Ca In In O O In O In O O", "tags": "1010001011010010111101101000001110001111111110101111000010000010000101112211222121112211111212222121121221212212111112122111222222211112111222211111111111111111111", "positions_angstrom": [[8.662, 8.769, 10.16], [10.096, 2.97, 6.192], [3.893, 8.212, 13.104], [10.276, 7.886, 8.316], [8.275, 9.634, 7.672], [0.673, 5.413, 7.434], [8.017, 4.469, 10.574], [6.567, 9.819, 5.527], [1.284, 6.602, 9.894], [2.827, 8.068, 14.336], [7.968, 6.648, 6.541], [4.134, 4.271, 13.446], [10.433, 0.871, 7.737], [6.603, 4.826, 8.533], [4.186, 5.282, 12.176], [10.237, 1.318, 6.182], [7.62, 2.121, 12.688], [2.777, 8.018, 17.092], [0.44, 0.13, 13.104], [1.652, 5.188, 10.504], [8.426, 7.992, 5.685], [3.508, 2.62, 11.134], [9.155, 2.559, 12.664], [3.906, 7.888, 8.091], [2.592, 5.271, 11.786], [9.047, 0.356, 5.558], [1.273, 0.52, 8.568], [5.052, 3.951, 6.712], [8.095, 9.594, 6.059], [8.754, 8.41, 8.624], [6.134, 2.633, 10.447], [3.318, 9.673, 10.449], [2.984, 2.834, 9.579], [2.573, 0.771, 6.028], [4.541, 2.48, 7.162], [5.128, 10.182, 6.192], [3.187, 9.043, 11.924], [4.963, 1.761, 11.19], [9.184, 8.7, 11.714], [1.897, 0.804, 12.939], [6.472, 4.231, 10.106], [4.475, 6.805, 12.558], [6.508, 1.88, 13.809], [2.537, 4.362, 9.408], [3.872, 2.284, 15.299], [2.347, 10.496, 7.464], [9.96, 1.408, 13.501], [4.578, 6.407, 7.942], [9.451, 3.766, 10.212], [0.232, 4.539, 10.826], [5.302, 4.973, 10.994], [9.53, 2.392, 11.063], [7.896, 7.128, 8.11], [5.435, 1.147, 6.874], [3.135, 2.264, 6.366], [9.962, 4.317, 7.154], [10.409, 9.79, 11.832], [4.354, 2.448, 8.769], [2.32, 7.533, 7.852], [6.473, 6.124, 6.184], [8.878, 5.3, 6.431], [1.109, 0.936, 5.347], [4.027, 8.523, 9.557], [0.96, 6.769, 8.328], [9.624, 3.639, 8.601], [4.681, 8.892, 7.078], [5.628, 5.337, 7.335], [1.702, 1.99, 9.143], [3.78, 10.468, 5.268], [9.626, 7.219, 12.153], [5.172, 1.625, 12.804], [1.834, 10.082, 9.826], [5.971, 4.775, 21.506], [7.226, 1.273, 23.087], [8.966, 1.237, 18.954], [5.536, 1.295, 19.294], [8.694, 4.778, 21.692], [5.972, 1.274, 21.505], [5.934, -0.475, 23.462], [6.905, 6.61, 16.854], [5.932, 6.53, 23.461], [3.491, 1.318, 18.609], [4.891, -0.547, 16.388], [0.658, 6.513, 15.025], [0.679, 3.026, 23.453], [9.811, 6.526, 21.98], [1.972, -0.006, 16.177], [9.986, 6.488, 19.883], [4.942, 3.241, 19.858], [3.647, 0.901, 16.629], [1.228, 8.55, 15.757], [7.228, 8.272, 23.087], [7.348, 2.573, 19.307], [3.447, 1.276, 21.701], [5.975, 8.271, 21.503], [9.809, 3.026, 21.979], [0.68, -0.475, 23.454], [1.975, 6.746, 19.227], [8.696, 8.275, 21.693], [8.062, 6.605, 15.054], [7.18, -0.125, 18.869], [4.558, 6.528, 21.991], [3.207, 4.851, 16.613], [8.376, 6.524, 23.51], [3.121, 3.026, 23.513], [4.602, 6.583, 19.938], [5.933, 3.028, 23.462], [0.404, 1.37, 18.206], [8.374, 3.026, 23.505], [1.971, 8.275, 23.087], [9.762, 3.098, 19.873], [0.679, 6.526, 23.454], [7.425, 6.409, 18.925], [0.223, 4.597, 17.417], [6.656, 4.447, 19.441], [10.535, 8.398, 17.342], [1.745, 1.282, 19.552], [0.722, 4.77, 21.497], [5.463, 6.284, 15.527], [1.972, 4.774, 23.086], [7.228, 4.776, 23.086], [1.958, 3.356, 19.534], [4.778, -0.671, 19.855], [5.68, 1.599, 17.355], [9.81, -0.473, 21.981], [3.444, 8.278, 21.701], [3.12, -0.474, 23.516], [3.445, 4.777, 21.7], [0.719, 1.274, 21.499], [8.376, -0.476, 23.508], [4.56, -0.473, 21.992], [2.032, 9.568, 19.422], [1.401, 4.866, 15.9], [0.412, 8.25, 19.256], [3.492, 8.107, 19.008], [4.561, 3.028, 21.99], [5.359, 7.749, 17.846], [6.9, 0.169, 16.591], [7.94, 9.239, 12.569], [0.721, 8.271, 21.499], [8.692, 1.275, 21.693], [1.973, 1.275, 23.085], [3.119, 6.526, 23.514], [0.416, 4.668, 19.373], [1.294, 3.243, 14.864], [9.526, 5.97, 13.73], [10.604, 1.378, 15.851], [6.481, 3.139, 14.781], [9.435, 3.996, 13.301], [0.21, 9.698, 14.437], [9.784, -0.492, 19.862], [4.463, 0.36, 10.534], [4.942, 4.192, 15.564], [3.561, 4.814, 18.851], [2.817, 2.533, 13.527], [6.578, 8.364, 19.476], [6.02, 4.714, 17.601], [6.87, 0.522, 14.644], [4.408, 8.035, 15.83], [5.197, 8.807, 13.879], [7.237, 8.472, 14.222], [8.629, 1.132, 17.013], [7.271, 8.669, 16.339]]}, "run_times": ["melt and quench of 2 cells with the learned potential PET-MAD, 64 runs (163 atoms): 2,152 to 5,158 s each on 4 vCPUs (AMD EPYC, Intel Xeon).", "r²SCAN relaxation, 127 runs (163 atoms): 127 to 1,056 s each on 16 vCPUs (AMD EPYC, Intel Xeon).", "HSE06 single point, 4 runs (163 atoms): 449 to 488 s each on 16 vCPUs (AMD EPYC)."]}